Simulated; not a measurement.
{"material": "amorphous SiO₂/largely crystalline HfO₂ with an oxide layer of 50% Tm and 50% Y", "family": "dipole layers between amorphous silica and largely crystalline hafnia", "design": {"dopant": "Y", "codopant": "Tm", "share": 50}, "added_cations_1e14_per_cm2": {"Tm": 3.63, "Y": 3.63}, "method": "Learned potentials made this structure. NEP89 quenched the two films, and PET-MAD relaxed them, and then, with every mass set to 25 u, melted the middle of the stack at 5000 K, held it at 3200 K for 4.5 ps, cooled it to 1400 K in 9 ps and then to 100 K, and relaxed it. r²SCAN in our DFT code at 500 eV (PAW, Γ point, dipole correction) then relaxed it for up to 12 steps, towards 0.12 eV/Å. Atoms tagged 0 stayed where the potentials put them, and those tagged 2 moved as one body. The undoped stacks' and crystalline oxides' values were calculated beforehand in our DFT code, with the same PAW files. A threshold shift is the vacuum step of a blank, which is the same stack with a layer of HfO₂, less this stack's. The learned potential is poor for open 4f shells, so it melted Lu in place of Tm, and only the DFT relaxation tells the two apart. There Tm is trivalent, with its 4f electrons held in the core, so their levels are left out of the gap.", "check_against_measurements": "This method missed its check: for six elements, differences between mean shifts were 0.32 V off, where 0.25 was allowed and predicting no change gives 0.44. That supports a large change's direction, and not its size. The other quantities are unchecked. No measured shift was compared for Tm. Measured with Y alone, in other stacks: −0.14 V for 0.1 nm of its oxide, and −0.22 V for 0.7 nm (Zheng et al., IEEE Transactions on Electron Devices, 2022).", "limits": "There is no silicon channel, gate metal or fixed charge, and the layer was put at the interface by hand. The potentials have no explicit long-range electrostatics. PET-MAD's energies favour large dipoles more than r²SCAN's do, so it probably exaggerates differences between layers. The slab's free faces can set its gap. The melt's height is fixed by an assumed volume for each oxide, which the added thickness mostly repeats.", "note": "This is one small glass. Its step scatters from glass to glass by 0.6 to 1.2 V, depending on the layer, so only the mean of many is a prediction. A state's shares are as our DFT code divides it among the atoms, and another division would give other shares.", "caution": "Some of these results are doubtful; see the notes after them.", "zero_of_the_shifts": "The blank only adds HfO₂ to HfO₂, which should shift nothing, yet its vacuum step lies 0.26 ± 0.05 V from that of the stack with no layer, for an unknown cause. So the zero of these shifts is unsure by about that much, and those from the blank were mostly more negative than the measured ones.", "threshold_shift_of_all_cells_V": {"mean": -0.305, "standard_error": 0.077, "cells": 127, "mean_from_the_stack_with_no_layer": -0.043}, "r2SCAN": {"vacuum_step_hafnia_less_silica_eV": -1.318, "slab_gap_eV": 4.081, "highest_filled_state_shares": {"O": 0.96, "Si": 0.0, "Hf": 0.04, "Y": 0.0, "Tm": 0.0}, "lowest_empty_state_shares": {"O": 0.51, "Si": 0.0, "Hf": 0.46, "Y": 0.02, "Tm": 0.01}, "threshold_shift_V": -0.051, "largest_force_left_eV_per_angstrom": 0.057, "dopants": {"Tm": {"effective_coordination_number": 5.48, "oxygen_bond_angstrom": 2.232, "share_of_its_oxygens_on_Si": 0.52, "share_of_its_oxygens_on_Hf": 0.57}, "Y": {"effective_coordination_number": 5.54, "oxygen_bond_angstrom": 2.261, "share_of_its_oxygens_on_Si": 0.65, "share_of_its_oxygens_on_Hf": 0.5}}, "Si_O_Si_bridges": 39, "oxygens_on_one_Si": 18, "O_O_bonds": 0}, "structure_from_the_learned_potentials": {"cell_angstrom": [10.5, 10.5, 29.0], "elements": "O O Si O O O O Si Si O O Si O O O Si O O Si Si Si O O Si O O O Si O O Si Si O O O O O Si Si O O O Si Si O O Si O O Si O O O O O O O O O Si O Si Si O O O O Si Si O O Si Hf O O O Hf Hf O O O Hf O Hf O Hf Hf O O Hf Hf O O O O Hf O O O O Hf Hf O Hf Hf O O O O O O O O O Hf Hf Hf Hf O O O O O Hf O O Hf O O O O Hf O O O Hf Hf O O O Hf O O O O Y O O O O Tm O O Y O Tm O O O O Y Y Tm Tm", "tags": "10001011101011000110110111110011001110110101000100010101111001010000100011221212111121222222212221121212211211221112122212211111111212221122122111111111111111111111", "positions_angstrom": [[9.311, 2.516, 10.518], [0.514, 7.755, 7.973], [7.578, 5.099, 6.012], [5.448, 2.96, 7.366], [0.586, 2.104, 13.345], [6.96, 9.418, 5.794], [8.529, 7.222, 11.791], [8.502, 3.444, 11.565], [3.24, 0.21, 9.522], [1.35, 4.02, 5.427], [1.755, 4.165, 15.731], [0.034, 3.964, 6.412], [2.3, 0.55, 10.76], [6.93, 8.89, 10.171], [3.249, 5.728, 5.657], [6.077, 6.374, 8.265], [7.47, 6.648, 5.438], [9.804, 6.218, 9.658], [8.908, 1.006, 10.103], [3.808, 7.034, 6.422], [5.716, 4.579, 10.57], [7.053, 3.76, 10.943], [5.039, 7.69, 5.593], [9.704, 2.491, 14.082], [0.661, 6.65, 11.906], [7.292, 0.849, 10.449], [5.0, 4.819, 11.991], [4.361, 5.854, 13.027], [6.71, 7.757, 7.698], [0.316, 5.029, 7.603], [6.318, 10.243, 9.622], [1.659, 2.982, 16.887], [4.504, 6.445, 7.795], [2.979, 3.756, 7.498], [9.189, 1.351, 15.151], [4.722, 10.162, 10.022], [9.376, 4.756, 11.826], [4.164, 3.02, 8.323], [9.636, 6.263, 11.274], [9.023, 9.273, 15.878], [4.05, 3.232, 5.175], [1.866, 6.027, 9.663], [5.555, 2.891, 5.759], [9.388, 8.216, 14.697], [9.461, 0.794, 8.606], [3.743, 1.508, 8.731], [9.966, 0.881, 7.076], [8.442, 2.626, 13.002], [0.534, 10.145, 6.763], [2.902, 4.169, 5.907], [2.411, 9.718, 8.503], [6.081, 5.984, 9.833], [6.595, 4.036, 5.247], [4.745, 5.761, 18.034], [0.008, 2.388, 6.799], [6.073, 7.281, 16.132], [9.582, 10.448, 11.133], [2.082, 4.347, 11.871], [3.157, 6.679, 12.21], [0.559, 6.25, 8.614], [9.084, 4.483, 5.846], [6.661, 6.672, 14.738], [1.488, 8.949, 7.417], [4.648, 3.782, 9.664], [8.576, 0.774, 6.266], [6.12, 1.372, 5.584], [6.996, 5.216, 7.547], [7.029, 0.372, 6.52], [1.981, 5.826, 11.304], [2.605, 8.134, 6.531], [6.599, 0.377, 8.145], [6.583, 7.89, 6.074], [4.337, 10.436, 13.616], [7.206, 9.206, 17.902], [6.439, 5.586, 23.817], [1.52, 0.338, 22.011], [6.718, 5.54, 17.438], [2.631, 9.084, 22.293], [1.266, 9.463, 15.474], [9.297, 3.836, 21.813], [1.289, 10.09, 17.95], [4.887, 2.048, 17.669], [2.303, 9.427, 20.246], [9.802, 3.277, 19.569], [3.997, 2.088, 23.782], [2.884, 9.22, 16.712], [0.044, 0.334, 23.399], [4.05, 0.338, 21.817], [9.245, 2.087, 23.773], [2.634, 2.087, 22.302], [7.881, 5.585, 22.29], [9.244, 5.59, 23.769], [6.44, 9.08, 23.818], [8.155, 2.158, 20.048], [1.188, 2.086, 23.825], [5.295, 0.332, 23.402], [4.047, 3.834, 21.818], [8.514, 6.688, 17.372], [10.335, 6.952, 15.006], [6.766, 3.833, 22.011], [10.47, 0.184, 16.444], [5.294, 7.332, 23.396], [1.371, 1.624, 16.097], [5.295, 3.833, 23.403], [7.883, 2.084, 22.295], [8.275, 4.064, 17.65], [0.379, 3.403, 17.793], [1.517, 3.835, 22.012], [5.753, 3.686, 16.872], [4.446, 9.854, 15.499], [9.294, 7.334, 21.806], [6.767, 0.334, 22.008], [10.207, 5.275, 19.703], [2.812, 5.981, 20.14], [7.49, 0.488, 18.997], [0.042, 3.835, 23.401], [4.608, 6.989, 19.634], [2.631, 5.587, 22.296], [1.186, 5.588, 23.819], [9.298, 0.339, 21.811], [3.616, 8.24, 18.372], [4.045, 7.333, 21.812], [6.44, 2.082, 23.822], [1.03, 6.67, 19.467], [0.621, 1.858, 20.019], [1.399, 6.236, 17.606], [0.431, 10.368, 19.73], [10.271, 8.291, 19.353], [6.647, 1.121, 16.922], [7.165, 5.22, 15.222], [9.426, 0.521, 18.253], [0.042, 7.335, 23.393], [5.519, 1.276, 19.402], [1.514, 7.336, 22.001], [3.997, 9.083, 23.768], [7.881, 9.084, 22.288], [4.132, 10.125, 19.638], [3.825, 0.323, 17.746], [6.765, 7.334, 22.0], [1.189, 9.082, 23.818], [8.231, 7.868, 18.97], [9.246, 9.086, 23.763], [3.995, 5.588, 23.773], [2.672, 9.452, 13.06], [3.789, 1.769, 13.699], [7.592, 2.976, 15.876], [2.961, 7.487, 15.586], [9.597, 3.82, 14.984], [6.318, 10.058, 13.573], [7.817, 7.78, 14.31], [2.427, 3.348, 13.696], [6.777, 6.458, 19.368], [3.111, 3.064, 17.615], [0.941, 0.156, 12.289], [5.41, 8.816, 20.08], [3.24, 5.629, 16.504], [5.567, 6.826, 13.537], [10.066, 9.001, 13.427], [8.038, 9.484, 20.214], [3.722, 5.084, 14.292], [10.077, 5.288, 16.584], [7.878, 9.191, 12.054], [6.667, 9.505, 15.835], [1.635, 7.809, 13.947]]}, "structure_after_r2SCAN": {"cell_angstrom": [10.5, 10.5, 29.0], "elements": "O O Si O O O O Si Si O O Si O O O Si O O Si Si Si O O Si O O O Si O O Si Si O O O O O Si Si O O O Si Si O O Si O O Si O O O O O O O O O Si O Si Si O O O O Si Si O O Si Hf O O O Hf Hf O O O Hf O Hf O Hf Hf O O Hf Hf O O O O Hf O O O O Hf Hf O Hf Hf O O O O O O O O O Hf Hf Hf Hf O O O O O Hf O O Hf O O O O Hf O O O Hf Hf O O O Hf O O O O Y O O O O Tm O O Y O Tm O O O O Y Y Tm Tm", "tags": "10001011101011000110110111110011001110110101000100010101111001010000100011221212111121222222212221121212211211221112122212211111111212221122122111111111111111111111", "positions_angstrom": [[9.296, 2.543, 10.465], [0.514, 7.755, 7.973], [7.578, 5.099, 6.012], [5.448, 2.96, 7.366], [0.452, 2.226, 13.234], [6.96, 9.418, 5.794], [8.502, 7.232, 11.754], [8.462, 3.481, 11.479], [3.207, 0.231, 9.524], [1.35, 4.02, 5.427], [1.586, 4.35, 15.564], [0.034, 3.964, 6.412], [2.24, 0.618, 10.721], [6.871, 8.894, 10.136], [3.249, 5.728, 5.657], [6.077, 6.374, 8.265], [7.47, 6.648, 5.438], [9.798, 6.214, 9.639], [8.883, 1.03, 10.08], [3.808, 7.034, 6.422], [5.69, 4.6, 10.539], [7.039, 3.779, 10.812], [5.039, 7.69, 5.593], [9.575, 2.602, 13.98], [0.644, 6.657, 11.865], [7.27, 0.864, 10.433], [5.01, 4.796, 11.983], [4.33, 5.873, 12.951], [6.71, 7.757, 7.698], [0.316, 5.029, 7.603], [6.283, 10.265, 9.62], [1.496, 3.159, 16.71], [4.504, 6.445, 7.795], [2.979, 3.756, 7.498], [9.041, 1.465, 15.038], [4.689, 10.207, 10.069], [9.352, 4.769, 11.792], [4.164, 3.02, 8.323], [9.612, 6.274, 11.249], [8.926, 9.391, 15.761], [4.05, 3.232, 5.175], [1.878, 6.062, 9.618], [5.555, 2.891, 5.759], [9.295, 8.325, 14.599], [9.461, 0.794, 8.606], [3.743, 1.508, 8.731], [9.966, 0.881, 7.076], [8.312, 2.69, 12.909], [0.534, 10.145, 6.763], [2.902, 4.169, 5.907], [2.411, 9.718, 8.503], [6.05, 6.016, 9.836], [6.595, 4.036, 5.247], [4.597, 5.935, 17.911], [0.008, 2.388, 6.799], [5.942, 7.39, 15.999], [9.554, 10.473, 11.098], [2.049, 4.364, 11.793], [3.148, 6.69, 12.107], [0.559, 6.25, 8.614], [9.084, 4.483, 5.846], [6.583, 6.773, 14.638], [1.488, 8.949, 7.417], [4.607, 3.807, 9.655], [8.576, 0.774, 6.266], [6.12, 1.372, 5.584], [6.996, 5.216, 7.547], [7.029, 0.372, 6.52], [1.968, 5.844, 11.243], [2.605, 8.134, 6.531], [6.599, 0.377, 8.145], [6.583, 7.89, 6.074], [4.261, 10.457, 13.381], [7.05, 9.35, 17.727], [6.162, 5.818, 23.59], [1.243, 0.57, 21.784], [6.568, 5.69, 17.345], [2.354, 9.317, 22.066], [1.145, 9.622, 15.277], [9.02, 4.068, 21.586], [1.156, 10.317, 17.767], [4.731, 2.206, 17.478], [2.079, 9.638, 20.037], [9.536, 3.525, 19.339], [3.72, 2.32, 23.554], [2.753, 9.368, 16.493], [-0.232, 0.566, 23.171], [3.773, 0.57, 21.59], [8.968, 2.319, 23.546], [2.357, 2.32, 22.075], [7.604, 5.817, 22.062], [8.967, 5.822, 23.542], [6.163, 9.313, 23.591], [7.917, 2.346, 19.84], [0.911, 2.318, 23.598], [5.018, 0.564, 23.175], [3.77, 4.067, 21.591], [8.352, 6.835, 17.239], [10.236, 7.065, 14.901], [6.489, 4.065, 21.783], [10.342, 0.329, 16.282], [5.017, 7.565, 23.168], [1.223, 1.811, 15.895], [5.018, 4.066, 23.176], [7.606, 2.317, 22.068], [8.168, 4.194, 17.597], [0.243, 3.589, 17.632], [1.24, 4.068, 21.785], [5.645, 3.857, 16.757], [4.34, 9.921, 15.276], [9.018, 7.566, 21.579], [6.49, 0.566, 21.781], [10.009, 5.532, 19.463], [2.598, 6.183, 19.936], [7.293, 0.656, 18.803], [-0.235, 4.068, 23.174], [4.415, 7.192, 19.473], [2.354, 5.819, 22.068], [0.91, 5.82, 23.592], [9.022, 0.571, 21.583], [3.396, 8.407, 18.2], [3.768, 7.565, 21.584], [6.163, 2.314, 23.594], [0.856, 6.912, 19.241], [0.37, 2.09, 19.817], [1.242, 6.436, 17.408], [0.236, 10.61, 19.524], [10.092, 8.528, 19.144], [6.481, 1.27, 16.741], [7.105, 5.338, 15.134], [9.235, 0.695, 18.057], [-0.235, 7.567, 23.166], [5.308, 1.46, 19.212], [1.237, 7.568, 21.774], [3.72, 9.315, 23.541], [7.604, 9.316, 22.06], [3.906, 10.325, 19.429], [3.687, 0.48, 17.5], [6.488, 7.567, 21.773], [0.912, 9.314, 23.591], [8.086, 8.034, 18.825], [8.969, 9.318, 23.536], [3.718, 5.82, 23.546], [2.59, 9.463, 12.904], [3.634, 1.76, 13.554], [7.487, 3.121, 15.781], [2.844, 7.609, 15.422], [9.462, 3.929, 14.877], [6.247, 10.116, 13.409], [7.726, 7.891, 14.212], [2.326, 3.39, 13.634], [6.624, 6.627, 19.251], [2.963, 3.249, 17.41], [0.879, 0.251, 12.263], [5.194, 9.039, 19.881], [3.104, 5.761, 16.369], [5.511, 6.888, 13.42], [9.969, 9.078, 13.317], [7.81, 9.666, 20.021], [3.671, 5.126, 14.216], [9.933, 5.45, 16.45], [7.844, 9.214, 11.993], [6.543, 9.63, 15.672], [1.529, 7.854, 13.786]]}, "notes_on_the_results": {"known_limit": "Where our DFT code holds a lanthanide's 4f shell in the core, it uses pslibrary's PAW files with an added f projector. That projector was set by agreement with VASP, so a repeat in VASP isn't wholly independent. "}, "run_times": ["melt and quench of 2 cells with the learned potential PET-MAD, 64 runs (164 atoms): 2,358 to 5,002 s each on 4 vCPUs (AMD EPYC, Intel Xeon).", "r²SCAN relaxation in our DFT code, 128 runs (164 atoms): 153 to 1,364 s each on 16 vCPUs (AMD EPYC, Intel Xeon).", "HSE06 single point in our DFT code, 4 runs (164 atoms): 832 to 1,126 s each on 16 vCPUs (AMD EPYC, Intel Xeon)."]}